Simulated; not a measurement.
{"formula": "Zr6RuBr15", "space_group": "Im-3m", "property": "band gap", "method": {"name": "HSE06, without phonons or spin–orbit coupling", "program": "The DFT code, with its own PAW data", "known_error": "We have no test on such magnets, and in our tests on 44 magnetic insulators of 3d metals HSE06 missed the measured gap by 0.7 eV on average."}, "notes": ["In our tests on eight semiconductors of Ru or Ir, HSE06's gaps were 0.3 eV wider than measured on average, and r²SCAN's were the nearer in six.", "The remaining notes are on the crystal's structure and ground state.", "Without a U, r²SCAN+rVV10 can turn an insulating oxide or halide with moments into a metal.", "r²SCAN+rVV10 can give a metal moments that are too large, or that the real one lacks, and can choose the wrong order."], "caution": "The crystal's structure or ground state is in some doubt; see the notes after the results.", "structure": {"cell": {"a": 10.754}, "sites": [["Zr", "12e", 0.2384, 0, 0], ["Ru", "2a", 0, 0, 0], ["Br", "6b", 0, 0.5, 0.5], ["Br", "24h", 0, 0.2505, 0.2505]], "relaxed_in": "r²SCAN+rVV10", "starting_structure": "a guess, made by putting other elements into another crystal's structure, and relaxing or resizing it with learned potentials"}, "values": {"band_gap_eV": 0.18, "gap_type": null, "least_direct_gap_eV": null}, "ground_state": {"method": "r²SCAN+rVV10", "program": "dft", "energy_above_hull_meV_per_atom": 0, "band_gap_eV": 0.0, "magnetic_order": "ferromagnetic", "kind_of_order_is_decided_in_this_method": false}, "notes_on_the_results": {"notes": ["By itself the majority spin has a gap of 1.68 eV, and the minority spin one of 0.18.", "The band edges were sought over the whole zone, but the least direct gap wasn't.", "HSE06's state is the lowest that the DFT code found in a search among other orbitals, spin states and valences, in the ground state's cell and magnetic order.", "It lies 5.3 meV per atom below the state that HSE06 reaches without a search, which has no gap.", "Its electrons have less symmetry than the structure, which wasn't relaxed in that state.", "A distortion would probably widen the gap.", "The search can miss a lower state, and doesn't try orders of the charges or orbitals that need a larger cell.", "The gap is from a k-mesh of 27 points, and changes by under 1% on one of 64.", "The remaining notes are on the crystal's structure and ground state.", "The magnetic order is undecided, since the lowest states are too close to rank with confidence.", "The ground state's Fermi level lies about 0.2 eV below a gap of about 1.0 eV, with 1 hole between them for every 22 atoms."]}, "run_times": {"this_property": ["HSE06 single point (22 atoms, 3×3×3 k-mesh, spin-polarised): 38 s on 16 vCPUs (Intel Xeon).", "HSE06 search for a lower state of the electrons (22 atoms, 3×3×3 k-mesh, spin-polarised): 20 min on 16 vCPUs (Intel Xeon).", "HSE06 single point with a search for the band edges (22 atoms, 3×3×3 k-mesh, spin-polarised): 31 s on 16 vCPUs (Intel Xeon).", "HSE06 single point with a search for the band edges, on a denser k-mesh (22 atoms, 4×4×4 k-mesh, spin-polarised): 82 s on 16 vCPUs (Intel Xeon).", "Together these used 6.0 vCPU-hours."]}}